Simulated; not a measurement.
{"formula": "C6H6CuN2O4", "space_group": "C2/c", "property": "refractive index and optical absorption", "method": {"name": "r²SCAN+rVV10 by independent particles, moved to HSE06's gap, without excitons, local fields, phonons or spin–orbit coupling", "program": "dft", "known_error": "We have no test on magnets, and in our tests on 54 other crystals with direct gaps over 1.2 eV, it missed the refractive index measured below the gap by 3% on average."}, "notes": ["The onsets share the error of HSE06's gap. In our tests on nine magnetic oxides of copper, HSE06's gap was always wider than the measured one, by 1.4 eV on average.", "The remaining notes are on the crystal's structure and ground state.", "r²SCAN binds monovalent Cu in oxides too weakly against divalent Cu and the metal, by about 0.1 eV for each Cu atom in our test against measurement. So it makes Cu₂O unstable against CuO and Cu, though the real one is stable.", "Without a U, the gap in r²SCAN+rVV10 of a compound with moments on an open d shell can be several times too narrow.", "r²SCAN+rVV10 can choose the wrong magnetic order, or give one to a crystal that really has none."], "caution": "Some of these results are doubtful; see the notes after them.", "values": {"refractive_index_at_long_wavelengths": 1.69, "electronic_permittivity": 2.86, "refractive_index_at_589_nm": 1.72, "refractive_index_at_589_nm_by_polarisation": {"at 27° from c": 1.63, "along b": 1.76, "at 62° from a": 1.77}, "birefringence_at_long_wavelengths": 0.139, "birefringence_at_589_nm": 0.148, "abbe_number": 33, "onset_of_direct_absorption_at_1_per_μm_eV": 4.15, "onset_above_band_gap_eV": 0.01, "onset_of_direct_absorption_at_10_per_μm_eV": 4.21, "direct_absorption_at_589_nm_per_μm": 0, "efficiency_of_an_ideal_solar_cell_0.5_μm_thick_by_direct_absorption_percent": 0.0}, "structure": {"cell": {"a": 13.921, "b": 7.59, "c": 8.451, "beta": 124.71}, "sites": [["Cu", "4c", 0.25, 0.25, 0], ["C", "4e", 0, 0.1653, 0.25], ["C", "4e", 0, 0.8122, 0.25], ["C", "8f", 0.1024, 0.071, 0.365], ["C", "8f", 0.1649, 0.4603, 0.6595], ["O", "8f", 0.1468, 0.4981, 0.0022], ["O", "8f", 0.2162, 0.3185, 0.7489], ["N", "8f", 0.102, 0.1057, 0.8617], ["H", "4e", 0, 0.3076, 0.25], ["H", "4e", 0, 0.6698, 0.25], ["H", "8f", 0.1363, 0.4509, 0.2282], ["H", "8f", 0.1862, 0.1343, 0.4597]], "relaxed_in": "r²SCAN+rVV10", "starting_structure": "a measured one from the Crystallography Open Database"}, "ground_state": {"method": "r²SCAN+rVV10", "program": "dft", "energy_above_hull_meV_per_atom": 245, "magnetic_order": "antiferromagnetic"}, "notes_on_the_results": {"notes": ["Every transition is moved up by 2.47 eV, which makes the least direct gap 4.15 eV, as in HSE06. That is also its band gap, to within 0.02 eV.", "The transition across r²SCAN+rVV10's least direct gap is forbidden or nearly so: its Kane energy 2|p|²/m is under 0.01 eV. No transition at that point up to 3.0 eV higher has a mean Kane energy of 1 eV. But absorption is strong just above that gap, so the transition across the least direct gap doesn't describe the edge.", "The polarisations' onsets lie close together: their spread, from where one reaches 1 per μm to where all do, is 0.06 eV.", "Up to 11 eV, the mean ε₂, smoothed, has peaks of 1.0 at 4.3 eV, 1.7 at 6.0 eV, 3.5 at 7.6 eV and 3.0 at 9.1 eV.", "The shift exceeds the gap that it corrects, so the strength of the absorption near the edge is uncertain. Where that absorption is strong, the index is uncertain too, even at long wavelengths. In a magnet one shift for all transitions is crude, and those within an ion's own shell, which colour many such crystals, are missing. Local fields, which are strong in a molecule or a molecular ion, would lower the index most along its bonds, and can halve the birefringence, though they hardly changed a carbonate's."]}, "run_times": {"this_property": ["HSE06 single point with band energies (76 atoms, 12 k-points, bands at 6 k-points, spin-polarised): 81 s on 32 vCPUs (AMD EPYC).", "r²SCAN+rVV10 single point with independent-particle optics, 2 runs (76 atoms, 60 k-points, spin-polarised): 1.7 min (1 k-point for the optics, 98 empty bands) and 58 min (180 empty bands) on 16 vCPUs (AMD EPYC).", "Together these used 17 vCPU-hours."]}}